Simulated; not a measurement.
{"formula": "SrMg9Au2", "space_group": "I4_1/amd", "property": "orbital make-up of the electronic states", "method": {"name": "r²SCAN, with Löwdin's projections of the states", "program": "our DFT code", "known_error": "In our tests on 61 crystals, our DFT code and VASP agreed within 0.05 eV on a centre and 1 point on a share nine times in ten, but another choice of orbitals often changes a share by 10 to 60% of itself, and typically moves a centre by 0.1 eV, or by 0.3 for an early metal's d and 0.7 for a metal's p."}, "notes": ["Our DFT code projects the states on free atoms' orbitals, made orthogonal by Löwdin's method, and our own script averages over energy, so counts and shares are approximate.", "A shell's centre is the mean energy of the middle 80% of its filled states, over all its element's atoms, and its marks are the means around their 10% and 90% points. Its count includes its share of the bonds, so a formally empty shell has one too.", "Energies are from the Fermi level, and states are counted down to −12 eV. A shell may have gaps between its marks, so its centre is a mean and needn't be a level. Weight in a distant band can pull a mark far out, and the centre too.", "Densities of states are of both spins, and are converged to about 5%, except beside narrow peaks and in dips. Those at the Fermi level are averaged over about 0.1 eV, so beside a steep edge they take in its tail.", "The empty d shell of Sr is projected on for the shares, and not for the counts.", "The d shell of Sr is wide enough to take in part of the neighbours' states, so its weight at the Fermi level can be too high.", "These states are calculated without spin–orbit coupling, which would split Au 5d."], "caution": "Some of these results are doubtful; see the notes after them.", "structure": {"origin_choice": 2, "cell": {"a": 11.926, "c": 7.675}, "sites": [["Sr", "4a", 0, 0.75, 0.125], ["Mg", "4b", 0, 0.25, 0.375], ["Mg", "32i", 0.1233, 0.0503, 0.1923], ["Au", "8d", 0, 0, 0.5]], "relaxed_in": "r²SCAN", "starting_structure": "a calculated one from the Alexandria database"}, "values": {"filled_shells": {"Au 5d": {"electrons_per_atom": 9.8, "centre_eV": -4.98, "lower_mark_eV": -5.4, "upper_mark_eV": -4.4}}, "states_at_the_fermi_level_per_eV_per_atom": 0.46, "mean_states_per_eV_per_atom_in_ranges_from_the_fermi_level": {"−1.5 to 0 eV": 0.42, "−0.3 to 0 eV": 0.54, "0 to 0.3 eV": 0.34, "0 to 1.5 eV": 0.34}, "shares_at_the_fermi_level_percent": {"Sr 4d": 22, "Au 5d": 2, "the rest": 77}, "states_at_the_fermi_level_per_eV_per_atom_of_its_element": {"Sr 4d": 1.2, "Au 5d": 0.042}}, "ground_state": {"method": "r²SCAN", "program": "our DFT code", "energy_above_hull_meV_per_atom": 16, "magnetic_order": "none"}, "notes_on_the_results": {"notes": ["Within 1.5 eV of the Fermi level the density of states, per eV and atom and averaged over about 0.1 eV, is highest (0.55) at −0.20 eV. It stays above half of that from −2.63 to +0.62 eV, which reaches beyond those 1.5 eV. Within 1.5 eV of the Fermi level it is lowest (0.25) at +0.70 eV.", "The rest of the states lies in shells that aren't named, such as most elements' outer s, or in no orbital, as between the atoms. At the Fermi level it is so large that the named shells are a poor description. Most metals' empty p shells aren't projected on, so their neighbours' counts and shares take in part of that weight."]}, "run_times": {"this_property": ["Our DFT code, r²SCAN single point with density of states, 2 runs (24 atoms, 6×6×6 k-mesh, 10×10×10 k-mesh for the density of states): 65 to 66 s each on 16 vCPUs (AMD EPYC).", "Of these, the runs added for the analysis of the shells (methods run: r²SCAN) used 17 vCPU-minutes.", "Of these, the runs added for the analysis of the Fermi level (methods run: r²SCAN) used 18 vCPU-minutes.", "A calculation may also rest on runs that weren't added for it."]}}